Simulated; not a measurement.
{"formula": "C26H28Cl2CuN4O8", "space_group": "P-1", "property": "electric field gradients and quadrupole couplings", "method": {"name": "r²SCAN+rVV10", "program": "dft", "known_error": "In our tests on 74 crystals, none a known magnet or with a U, 83 quadrupole couplings lay typically 10% from the measured ones, but small ones can be far off, and in four salts with nearly degenerate d orbitals Fe's Mössbauer splittings were mostly 1.6 to 3 times too large."}, "notes": ["The gradients are for atoms at rest. Vzz is the tensor's principal value of largest size. A coupling is the size of eQVzz/h, for the isotope's tabulated quadrupole moment Q (Stone, IAEA, INDC(NDS)-0833, 2021). A site's number counts its element's sites in the structure's order.", "The gradients are those of the magnetic state, whose order, uneven filling of the orbitals or slight distortion can give a site a gradient or an asymmetry that the structure's symmetry forbids. Where it makes a site's atoms differ, the largest is given. An NQR line leaves out the hyperfine field of that order, which would split it.", "Our tests had no ²H, and no ¹⁴N in a molecule. Where water or a CH₃, NH₃ or NH₄ group turns, a measured coupling is an average, and can be far smaller.", "The remaining notes are on the crystal's structure and ground state.", "r²SCAN binds monovalent Cu in oxides too weakly against divalent Cu and the metal, by about 0.1 eV for each Cu atom in our test against measurement. So it makes Cu₂O unstable against CuO and Cu, though the real one is stable. r²SCAN binds monovalent Cu in halides too weakly against divalent Cu and the metal, by 0.3 to 0.5 eV for each Cu atom in our tests against measurement. So it makes the real CuCl, CuBr and CuI unstable, and halides with less Cu too stable.", "Without a U, the gap in r²SCAN+rVV10 of a compound with moments on an open d shell can be several times too narrow.", "r²SCAN+rVV10 can choose the wrong magnetic order, or give one to a crystal that really has none."], "caution": "Some of these results are doubtful; see the notes after them.", "values": {"sites": {"N1": {"Vzz_1e21_V_per_m2": -5.11, "asymmetry": 0.12, "isotope": "14N", "quadrupole_coupling_size_MHz": 2.53, "highest_NQR_line_MHz": 1.97}, "N2": {"Vzz_1e21_V_per_m2": -5.28, "asymmetry": 0.11, "isotope": "14N", "quadrupole_coupling_size_MHz": 2.61, "highest_NQR_line_MHz": 2.03}, "H1": {"Vzz_1e21_V_per_m2": 2.67, "asymmetry": 0.07, "isotope": "2H", "quadrupole_coupling_size_MHz": 0.185, "highest_NQR_line_MHz": 0.142}, "H2": {"Vzz_1e21_V_per_m2": 1.99, "asymmetry": 0.11, "isotope": "2H", "quadrupole_coupling_size_MHz": 0.137, "highest_NQR_line_MHz": 0.107}, "H3": {"Vzz_1e21_V_per_m2": 2.66, "asymmetry": 0.09, "isotope": "2H", "quadrupole_coupling_size_MHz": 0.184, "highest_NQR_line_MHz": 0.142}, "H4": {"Vzz_1e21_V_per_m2": 2.73, "asymmetry": 0.06, "isotope": "2H", "quadrupole_coupling_size_MHz": 0.189, "highest_NQR_line_MHz": 0.144}, "H5": {"Vzz_1e21_V_per_m2": 2.75, "asymmetry": 0.05, "isotope": "2H", "quadrupole_coupling_size_MHz": 0.19, "highest_NQR_line_MHz": 0.145}, "H6": {"Vzz_1e21_V_per_m2": 2.65, "asymmetry": 0.06, "isotope": "2H", "quadrupole_coupling_size_MHz": 0.183, "highest_NQR_line_MHz": 0.14}, "H7": {"Vzz_1e21_V_per_m2": 2.79, "asymmetry": 0.05, "isotope": "2H", "quadrupole_coupling_size_MHz": 0.193, "highest_NQR_line_MHz": 0.147}, "H8": {"Vzz_1e21_V_per_m2": 2.56, "asymmetry": 0.08, "isotope": "2H", "quadrupole_coupling_size_MHz": 0.177, "highest_NQR_line_MHz": 0.136}, "H9": {"Vzz_1e21_V_per_m2": 2.81, "asymmetry": 0.11, "isotope": "2H", "quadrupole_coupling_size_MHz": 0.194, "highest_NQR_line_MHz": 0.151}, "H10": {"Vzz_1e21_V_per_m2": 2.61, "asymmetry": 0.05, "isotope": "2H", "quadrupole_coupling_size_MHz": 0.181, "highest_NQR_line_MHz": 0.138}, "H11": {"Vzz_1e21_V_per_m2": 2.9, "asymmetry": 0.06, "isotope": "2H", "quadrupole_coupling_size_MHz": 0.2, "highest_NQR_line_MHz": 0.153}, "H12": {"Vzz_1e21_V_per_m2": 2.67, "asymmetry": 0.1, "isotope": "2H", "quadrupole_coupling_size_MHz": 0.185, "highest_NQR_line_MHz": 0.143}, "H13": {"Vzz_1e21_V_per_m2": 2.85, "asymmetry": 0.08, "isotope": "2H", "quadrupole_coupling_size_MHz": 0.197, "highest_NQR_line_MHz": 0.152}, "H14": {"Vzz_1e21_V_per_m2": 2.65, "asymmetry": 0.07, "isotope": "2H", "quadrupole_coupling_size_MHz": 0.183, "highest_NQR_line_MHz": 0.14}, "Cu": {"Vzz_1e21_V_per_m2": -7.45, "asymmetry": 0.34, "Vzz_axis": "at 88° to its shortest bond (to O)", "isotope": "63Cu", "quadrupole_coupling_size_MHz": 39.6, "highest_NQR_line_MHz": 20.2}, "C1": {"Vzz_1e21_V_per_m2": 3.77, "asymmetry": 0.83}, "C2": {"Vzz_1e21_V_per_m2": 3.87, "asymmetry": 0.43}, "C3": {"Vzz_1e21_V_per_m2": 4.23, "asymmetry": 0.25}, "C4": {"Vzz_1e21_V_per_m2": 2.71, "asymmetry": 0.43}, "C5": {"Vzz_1e21_V_per_m2": 1.01, "asymmetry": 0.81}, "C6": {"Vzz_1e21_V_per_m2": 0.87, "asymmetry": 0.86}, "C7": {"Vzz_1e21_V_per_m2": 3.01, "asymmetry": 0.19}, "C8": {"Vzz_1e21_V_per_m2": -2.62, "asymmetry": 0.38}, "C9": {"Vzz_1e21_V_per_m2": -2.23, "asymmetry": 0.33}, "C10": {"Vzz_1e21_V_per_m2": 2.77, "asymmetry": 0.08}, "C11": {"Vzz_1e21_V_per_m2": -2.56, "asymmetry": 0.37}, "C12": {"Vzz_1e21_V_per_m2": 4.08, "asymmetry": 0.31}, "C13": {"Vzz_1e21_V_per_m2": 2.25, "asymmetry": 0.42}, "O1": {"Vzz_1e21_V_per_m2": -12.0, "asymmetry": 0.56, "isotope": "17O", "quadrupole_coupling_size_MHz": 7.42, "highest_NQR_line_MHz": 2.11}, "O2": {"Vzz_1e21_V_per_m2": -14.8, "asymmetry": 0.04, "isotope": "17O", "quadrupole_coupling_size_MHz": 9.14, "highest_NQR_line_MHz": 2.74}, "O3": {"Vzz_1e21_V_per_m2": 9.68, "asymmetry": 0.72, "isotope": "17O", "quadrupole_coupling_size_MHz": 5.99, "highest_NQR_line_MHz": 1.66}, "O4": {"Vzz_1e21_V_per_m2": 12.3, "asymmetry": 0.22, "isotope": "17O", "quadrupole_coupling_size_MHz": 7.63, "highest_NQR_line_MHz": 2.27}, "Cl": {"Vzz_1e21_V_per_m2": 12.9, "asymmetry": 0.23, "isotope": "35Cl", "quadrupole_coupling_size_MHz": 25.6, "highest_NQR_line_MHz": 12.9}}}, "structure": {"cell": {"a": 6.968, "b": 8.849, "c": 11.016, "alpha": 106.29, "beta": 94.05, "gamma": 102.26}, "sites": [["N", "2i", 0.2726, 0.9258, 0.6808], ["N", "2i", 0.443, 0.1708, 0.7893], ["H", "2i", 0.0115, 0.7435, 0.6449], ["H", "2i", 0.1252, 0.3392, 0.808], ["H", "2i", 0.1994, 0.6931, 0.5539], ["H", "2i", 0.1336, 0.8539, 0.4131], ["H", "2i", 0.1462, 0.5525, 0.0441], ["H", "2i", 0.2, 0.6388, 0.2102], ["H", "2i", 0.2138, 0.0737, 0.3101], ["H", "2i", 0.2165, 0.7479, 0.8433], ["H", "2i", 0.3772, 0.9879, 0.8811], ["H", "2i", 0.4028, 0.692, 0.7544], ["H", "2i", 0.4064, 0.3453, 0.4304], ["H", "2i", 0.4697, 0.7224, 0.0166], ["H", "2i", 0.4644, 0.5845, 0.3377], ["H", "2i", 0.4962, 0.5874, 0.1049], ["Cu", "1a", 0, 0, 0], ["C", "2i", 0.1352, 0.5102, 0.727], ["C", "2i", 0.1251, 0.7966, 0.1091], ["C", "2i", 0.1709, 0.7539, 0.6491], ["C", "2i", 0.2206, 0.9747, 0.4664], ["C", "2i", 0.2232, 0.6629, 0.1199], ["C", "2i", 0.2428, 0.683, 0.7481], ["C", "2i", 0.2663, 0.0975, 0.4102], ["C", "2i", 0.2899, 0.0162, 0.5958], ["C", "2i", 0.3651, 0.0225, 0.795], ["C", "2i", 0.3775, 0.2542, 0.4797], ["C", "2i", 0.4001, 0.1727, 0.6651], ["C", "2i", 0.4408, 0.6935, 0.1044], ["C", "2i", 0.4482, 0.2952, 0.6084], ["O", "2i", -0.0201, 0.8172, 0.1672], ["O", "2i", 0.001, 0.5673, 0.3575], ["O", "2i", 0.1918, 0.8807, 0.0378], ["O", "2i", 0.2054, 0.4536, 0.8157], ["Cl", "2i", 0.2029, 0.2356, 0.1317]], "relaxed_in": "r²SCAN+rVV10", "starting_structure": "a measured one from the Crystallography Open Database"}, "ground_state": {"method": "r²SCAN+rVV10", "program": "dft", "energy_above_hull_meV_per_atom": 183, "magnetic_order": "ferromagnetic", "kind_of_order_is_decided_in_this_method": false}, "notes_on_the_results": {"notes": ["By Löwdin's projections, Cu's d orbitals hold 9.36 electrons, and dxy + dx²−y² − (dxz + dyz)/2 − dz² is −0.54, with z along the axis of Vzz. These counts move charge from anions to cations, so they compare only between sites with like neighbours, and to about 0.03 electron. A positive imbalance makes Vzz more positive, but uneven p orbitals, which aren't counted, often outweigh it.", "Where the asymmetry is near 1, Vzz's sign and axis say little.", "The remaining notes are on the crystal's structure and ground state.", "Its volume ends 6% smaller than in the measured structure from which it began. The calculation leaves out thermal and zero-point expansion.", "The magnetic order is undecided, since the lowest states are too close to rank with confidence.", "The gap depends on the order: in r²SCAN+rVV10 and on the same k-points, another state, with opposed spins and no net moment, has a gap that is 0.08 eV wider."]}, "run_times": {"this_property": ["r²SCAN+rVV10 single point with electric field gradients (69 atoms, 72 k-points, spin-polarised): 3.0 min on 16 vCPUs (Intel Xeon).", "r²SCAN+rVV10 single point (69 atoms, 72 k-points, spin-polarised): 89 s on 16 vCPUs (AMD EPYC).", "Together these used 72 vCPU-minutes."]}}